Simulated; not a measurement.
{"formula": "Mg2MnPuO6", "space_group": "R3", "property": "Bader charges", "method": {"name": "r²SCAN+U (U = 1.7 eV on Mn and 1 eV on Pu), with Bader's analysis of the density", "program": "our DFT code", "known_error": "In our tests on over 100 crystals, our DFT code's and VASP's mean charges of an element differed by 0.01 e in the median, and by about 0.3 e at most, in perchlorates, where our DFT code's match a calculation with all the electrons."}, "notes": ["A Bader charge is not an oxidation state: in a salt it's usually smaller, and in an alloy it also counts how the atoms share the space.", "Our own script averages the atoms' charges, and gives any maximum of the density on a bond between two like atoms of a non-metal or metalloid to those atoms.", "The values leave out spin–orbit coupling.", "The remaining notes are on the crystal's structure and ground state.", "In our tests on oxides, the gap in r²SCAN with a U missed measured ones by 0.5 eV on average, and was about as often too wide as too narrow.", "r²SCAN+U can choose the wrong magnetic order, or give one to a crystal that really has none."], "caution": "The crystal's structure or ground state is in some doubt; see the notes after the results.", "structure": {"cell": {"a": 5.224, "c": 14.193}, "sites": [["Mg", "3a", 0, 0, 0], ["Mg", "3a", 0, 0, 0.5121], ["Mn", "3a", 0, 0, 0.2069], ["Pu", "3a", 0, 0, 0.7187], ["O", "9b", -0.0244, 0.6679, 0.6092], ["O", "9b", 0.0434, 0.3924, 0.7862]], "relaxed_in": "r²SCAN+U (U = 1.7 eV on Mn and 1 eV on Pu)", "starting_structure": "a calculated one from the Alexandria database"}, "values": {"mean_charges_e": {"Mg": 1.75, "Mn": 2.01, "Pu": 2.43, "O": -1.32}, "mean_basin_volumes_Å3": {"Mg": 4.7, "Mn": 7.0, "Pu": 15.8, "O": 13.3}}, "ground_state": {"method": "r²SCAN+U", "program": "our DFT code", "energy_above_hull_meV_per_atom": 167, "magnetic_order": "ferromagnetic"}, "notes_on_the_results": {"notes": ["The remaining notes are on the crystal's structure and ground state.", "The ground state's moments on plutonium are the spins alone, without the orbital moments that spin–orbit coupling brings. The real moments on plutonium, and their order, may be quite different, or they may vanish.", "The gap depends on the magnetic order: on the k-points of the final runs in r²SCAN+U, an order with opposed spins at +11.2 meV per Mn or Pu atom has a gap about 0.5 eV wider than the given order's."]}, "run_times": {"this_property": ["Our DFT code, r²SCAN+U single point with Bader charges (10 atoms, 8×8×8 k-mesh, spin-polarised): 42 s on 16 vCPUs (Intel Xeon)."]}}